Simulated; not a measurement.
{"formula": "Ge2P2S6", "space_group": "Pc", "property": "point defect", "of": {"defect": "S vacancy", "site": ["S", "2a", 0.9667, 0.2328, 0.5529]}, "method": {"name": "HSE06 supercell at one k-point, with the atoms held where r²SCAN+rVV10 left them after a search in PBEsol, and corrected for its size", "program": "VASP 6.6.1, with our DFT code for the band gap and the permittivities, and pydefect 0.10.1 for the correction", "known_error": "Seven anion vacancies' levels were 0.5 eV from measured ones on average."}, "notes": ["Charges from +2 to −2 were calculated, in a supercell of 60 atoms whose images lie 9.8 Å apart. There, at one mean-value k-point, away from Γ, VASP relaxed twelve defect structures with PBEsol, and then, with r²SCAN+rVV10, the best at each charge that the defect held. A relaxation stops, often at its first step in the second functional, once it is predicted to gain under 4 meV more in the first or 8 meV in the second, and that gain is counted. One that runs out of steps may have up to 50 meV left. The size correction (after Kumagai and Oba) uses a static permittivity of 9 to 21 by axis. Of three sites it is on the one that is lowest at a charge of 0, by 0.03 and 0.16 eV in PBEsol. Its other charges were started only there, and on another site its levels may differ. Of the six sites that S has, only three were calculated.", "Only the nearest neighbours are listed, so longer bonds may be left out.", "The remaining notes are on the crystal's structure and ground state.", "The gap in r²SCAN+rVV10 is typically 20 to 30% too narrow, by our tests."], "caution": "Some of these results are doubtful; see the notes after them.", "values": {"host_band_gap_eV": 2.89, "stable_charges": [2, 1, 0, -1, -2], "further_charges_may_be_stable": true, "transition_levels": [{"charges": "+2/+1", "above_valence_band_eV": 0.2, "below_conduction_band_eV": 2.69}, {"charges": "+1/0", "above_valence_band_eV": 0.22, "below_conduction_band_eV": 2.67}, {"charges": "0/-1", "above_valence_band_eV": 2.44, "below_conduction_band_eV": 0.45}, {"charges": "-1/-2", "above_valence_band_eV": 2.47, "below_conduction_band_eV": 0.42}]}, "structure": {"cell": {"a": 6.398, "b": 7.442, "c": 11.456, "beta": 123.29}, "sites": [["Ge", "2a", 0, 0.0947, 0], ["Ge", "2a", 0.4294, 0.3554, 0.4645], ["P", "2a", 0.8321, 0.1365, 0.2346], ["P", "2a", 0.8292, 0.3556, 0.3659], ["S", "2a", 0.0524, 0.4567, 0.8591], ["S", "2a", 0.2018, 0.0715, 0.3388], ["S", "2a", 0.4757, 0.4519, 0.276], ["S", "2a", 0.649, 0.0689, 0.7574], ["S", "2a", 0.6759, 0.2262, 0.0384], ["S", "2a", 0.9667, 0.2328, 0.5529]], "relaxed_in": "r²SCAN+rVV10", "starting_structure": "a guess, made by putting other elements into another crystal's structure, and relaxing or resizing it with learned potentials"}, "ground_state": {"method": "r²SCAN+rVV10", "program": "our DFT code", "energy_above_hull_meV_per_atom": 19, "magnetic_order": "none"}, "notes_on_the_results": {"notes": ["VASP then ran HSE06 on five of the defect's structures and on the perfect cell, with the atoms held. Those are the states that were stable in r²SCAN or might become so, and the hybrid hasn't tested any other charge. The valence-band top is the perfect cell's highest level, moved by r²SCAN's step from its k-point to the true top, and the gap of 2.9 eV is HSE06's by our DFT code.", "As the Fermi level rises through the gap, the defect's charge seems to go from +2 to +1, then 0, then −1, then −2. (+2/+1) lies 0.20 eV above the valence-band top and 2.69 eV below the conduction-band bottom. (+1/0) lies 0.22 eV above the valence-band top and 2.67 eV below the conduction-band bottom. (0/−1) lies 2.44 eV above the valence-band top and 0.45 eV below the conduction-band bottom. (−1/−2) lies 2.47 eV above the valence-band top and 0.42 eV below the conduction-band bottom.", "Counting from the valence-band top, the study from r²SCAN+rVV10's energies, in the same gap, has (+2/+1) at 0.13 eV; (+1/0) at 0.29 eV; (0/−1) at 2.33 eV; (−1/−2) at 2.51 eV.", "At a charge of 0, its nearest P (at first 2.03 Å away) moves about 0.15 Å inwards, and one Ge and one S have formed a bond of 2.64 Å. At a charge of −1, with one unpaired electron and 72% of the atoms' spin on one Ge, its nearest P (at first 2.03 Å away) moves about 0.15 Å inwards. At a charge of +1, with one unpaired electron and 53% of the atoms' spin on one S and one P, its nearest P (at first 2.03 Å away) moves about 0.05 Å outwards, and one Ge and one S have formed a bond of 2.63 Å. At a charge of −2, one P atom nearby moves 1.1 Å towards the site, and then has 2 S at 2.12 to 2.14 Å, while one other P atom moves 0.7 Å. At a charge of +2, its nearest P (at first 2.03 Å away) moves about 0.65 Å outwards, and one Ge and one S have formed a bond of 2.61 Å.", "That near the valence-band top, and at so high a charge, (+2/+1) may not lie in the gap at all, given the error of the correction for the cell's size.", "The study in r²SCAN has these doubts, which the hybrid hasn't tested. A separate search, for the crystal's doping limits, found this defect lower, with a formation energy at the valence-band top of 5.12 eV at a charge of −2, 7.84 eV at −3 and 10.45 eV at −4, though perhaps on another site. So a stable charge or a level may be missing or wrong here.", "The charges +1 and −1 are stable by 0.02 eV at most, which is within this method's error, so they may not all be stable. In the study in r²SCAN, the last hole at a charge of +2 and +1 is bound hardly more deeply, if at all, than one that traps itself in the perfect crystal, which gains perhaps 0.23 eV with its self-interaction avoided. So it may belong or pass to the host, and those charges may not be stable. HSE06 often makes so wide a gap too narrow, by a few tenths of an eV or, in the widest, by over 2 eV, so levels may lie further from one edge or both than is given, and one just inside the true gap may be missed."]}, "run_times": {"this_property": ["Our DFT code, r²SCAN single point (20 atoms, 24 k-points): 17 s on 4 vCPUs (AMD EPYC).", "Our DFT code, r²SCAN single point (20 atoms, 90 k-points): 13 s on 16 vCPUs (AMD EPYC).", "Our DFT code, r²SCAN single point with band energies, 2 runs (20 atoms, 24 k-points): 14 s (bands at 33 k-points) and 28 s (bands at 75 k-points) on 16 vCPUs (AMD EPYC).", "Our DFT code, r²SCAN single point with band energies (20 atoms, 24 k-points, bands at 9 k-points): 22 s on 4 vCPUs (AMD EPYC).", "Our DFT code, HSE06 single point with band energies (20 atoms, 24 k-points, bands at 3 k-points): 5.4 min on 16 vCPUs (AMD EPYC).", "Our DFT code, r²SCAN single point with band energies (20 atoms, 54 k-points, bands at 4 k-points): 7 s on 16 vCPUs (AMD EPYC).", "Our DFT code, r²SCAN DFPT Γ-point phonons, permittivity and Born charges with their ground state (20 atoms, 36 k-points, further k-points of its own for the field's response): 91 s on 16 vCPUs (AMD EPYC).", "pydefect, finite-size charge corrections, 16 runs: 2 to 3 s each on 4 vCPUs (AMD EPYC), summing to 35 s.", "Its runs, timed or not, include those on the perfect crystal, and the semilocal search for the defect's structures."]}}